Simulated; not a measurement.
{"formula": "Cu3Au", "space_group": "Pm-3m", "property": "relaxed structure and ground state", "method": {"name": "vdW-DF-cx", "program": "VASP 6.6.1", "in_general": "The crystal is relaxed with density functional theory in VASP, a plane-wave PAW code, using vdW-DF-cx, a nonlocal van der Waals functional, with spin. DFT starts from a learned potential's guess (PET-MAD or PET-OMat) where that lies near the starting structure, and from the starting structure too where the guess goes far. A few collinear magnetic orders are tried wherever a moment survives, and the relaxation keeps the starting symmetry unless such an order lowers it. All this is at 0 K, for perfectly ordered crystals, without zero-point energy, spin–orbit coupling or a Hubbard U. VASP gives the energies, forces and stresses, and our own optimiser moves the atoms and the cell, with the stress corrected for the finite cutoff.", "caveats": ["It also exists as a random alloy. This is the ordered form, which has the same cubic axes."]}, "structure": {"cell": {"a": 3.728}, "sites": [["Cu", "3c", 0, 0.5, 0.5], ["Au", "1a", 0, 0, 0]], "relaxed_in": "vdW-DF-cx", "starting_structure": "a measured one from the Crystallography Open Database", "before_relaxation": {"space_group": "Pm-3m", "cell": {"a": 3.74}, "sites": [["Cu", "3c", 0, 0.5, 0.5], ["Au", "1a", 0, 0, 0]]}}, "values": {"volume_Å3_per_atom": 12.95, "density_g_per_cm3": 12.42, "formation_energy_eV_per_atom": -0.046, "band_gap_eV": 0.0, "magnetic_order": "none"}, "measured": ["Measured at an unlisted temperature: a = 3.740 Å (Crystal Structures, page 89, 1973; COD 9013496). The relaxed volume is 1.0% smaller."], "notes_on_the_results": {"notes": ["Relaxed Cu₃Au: space group Pm-3m, 4 atoms in the primitive cell, 12.95 Å³ per atom, 12.42 g/cm³", "Neighbours: Cu has 8 Cu at 2.64 Å and 4 Au at 2.64 Å [cuboctahedron]. Au has 12 Cu at 2.64 Å [cuboctahedron]. The shortest Au–Au distance is 3.73 Å.", "Formation energy: −0.046 eV per atom, from fcc Cu (space group Fm-3m) and fcc Au (space group Fm-3m).", "Magnetism: no moments. No lower state came from starting with parallel spins.", "Band gap (vdW-DF-cx): none, so it is a metal. The density of states at the Fermi level, averaged over about 0.1 eV, is 0.27 per eV per atom."]}, "run_times": {"this_calculation": ["VASP, vdW-DF-cx single point, 3 runs (4 atoms, light settings): from 13 s (500 k-points) to 32 s (500 k-points, spin-polarised) on 16 vCPUs (AMD EPYC), summing to 60 s.", "The learned potential PET-OMat, finite-difference Hessian to precondition DFT's relaxation, 2 runs (4 atoms): 11 to 17 s each on 4 vCPUs (AMD EPYC).", "VASP, vdW-DF-cx relaxation, 2 runs (4 atoms, 3 steps): 33 s (500 k-points) and 79 s (2,000 k-points) on 16 vCPUs (AMD EPYC).", "VASP, vdW-DF-cx single point with band energies (4 atoms, 864 k-points, bands at 85 k-points): 31 s on 16 vCPUs (Intel Xeon).", "Together these used 56 vCPU-minutes."]}}